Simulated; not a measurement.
{"formula": "BaAgAu10", "space_group": "Pmmm", "property": "optical response and colour of a metal", "method": {"name": "r²SCAN", "program": "dft", "known_error": "In our tests on 21 metals, its reflectance near 633 nm missed the measured one by 4 percentage points in the median, but by 19 to 28 in copper, TiN and AuAl₂, and in an earlier test by 38 in VN."}, "notes": ["The spectrum is that of independent particles, without local fields or spin–orbit coupling. The free electrons' damping isn't calculated, but taken as 0.1 eV. The transitions between bands are smeared by 0.1 eV, and their lifetimes, which would smooth peaks and dips, are left out.", "A reflectance is a flat surface's at normal incidence, and the colour is that of its mirror reflection in daylight. They and ε are means over polarisations. The film is free-standing and has that mean ε, and the sunlight is AM1.5G. The sphere is far smaller than the wavelength, and a value for a range is a mean over photon energy.", "r²SCAN puts the filled d bands of Au too high, so any transitions from them begin too low, in a true metal by some tenths of an eV.", "The lowest plasmon is taken as the first energy at which ε₁ rises through zero with an ε₂ under 2, or under 5 if that zero is sharp."], "structure": {"cell": {"a": 4.666, "b": 5.565, "c": 9.701}, "sites": [["Ba", "1a", 0, 0, 0], ["Ag", "1g", 0, 0.5, 0.5], ["Au", "1d", 0.5, 0, 0.5], ["Au", "1f", 0.5, 0.5, 0], ["Au", "2q", 0, 0, 0.3481], ["Au", "2r", 0, 0.5, 0.2027], ["Au", "4v", 0.5, 0.2471, 0.2492]], "relaxed_in": "r²SCAN", "starting_structure": "a calculated one from the Alexandria database"}, "values": {"unscreened_plasma_energy_of_free_electrons_eV": 4.8, "least_unscreened_plasma_energy_over_polarisations_eV": 4.09, "polarisation_of_plasmon_and_onset": "along a", "lowest_plasmon_eV": null, "interband_onset_eV": null, "reflectance_percent": {"450 nm": 48, "550 nm": 55, "633 nm": 57, "650 nm": 58}, "permittivity_at_633_nm": {"ε1": -4.4, "ε2": 13}, "interband_ε2": {"0.5 eV": 108, "0.75 eV": 39, "1 eV": 22, "1.25 eV": 15, "1.5 eV": 14, "2 eV": 12, "3 eV": 8.4, "5 eV": 4.9}, "plasmonic_quality_−ε1/ε2_at_633_nm": 0.35, "colour_CIELAB": {"L*": 79, "a*": -1, "b*": 7, "C*": 7}, "sunlight_absorbed_by_an_opaque_piece_percent": 37, "daylight_through_a_10_nm_film_percent": 34, "width_of_hyperbolic_range_eV": 0.0, "absorption_of_a_small_sphere_in_water_um2_per_um3": {"400 to 700 nm": 24, "700 to 1350 nm": 6.9}, "mean_interband_ε2_from_800_to_2500_nm": 32}, "ground_state": {"method": "r²SCAN", "program": "dft", "energy_above_hull_meV_per_atom": 36, "magnetic_order": "none"}, "notes_on_the_results": {"notes": ["The free electrons' plasma energy is 4.80 eV (5.5 along a, 4.7 along b and 4.1 along c). The plasmon is given for light polarised along a, where the crystal conducts best. That polarisation's ε₁ first rises through zero at 5.92 eV, but with an ε₂ of 3.1 that is too damped to count as a plasmon. With such a loss a zero counts only if its width is under a fifth of its energy, and this one's width is more than that energy. That polarisation has no plasmon up to 21 eV.", "For light polarised along a, the ε₂ of the transitions between bands is already over 1 at 0.3 eV, the lowest energy that is looked at, so no onset is given.", "At 633 nm, by axis, ε is −13 + 9.2i along a, 0.13 + 12i along b and −0.28 + 17i along c. Depending on the polarisation, it reflects 75% along a, 45% along b and 51% along c, a contrast of 30 points.", "The absorption of a small sphere of it in water has no strong, clear peak between 0.5 and 5 eV, but rises to 80 μm² per μm³ by 5 eV. The sphere's plasmon needs ε₁ near −3.5 and a small ε₂.", "From 5.91 eV to 6.38 eV, ε₁ is negative for one polarisation and positive for another, and that is the widest of several such stretches. But to count as hyperbolic it has to be larger in size than ε₂ in both, and no such range is 0.05 eV wide. Within that stretch it comes nearest at 6.10 eV, where ε is 0.15 + 3.0i along a, −0.20 + 3.8i along b and 0.08 + 3.9i along c."]}, "run_times": {"this_property": ["r²SCAN single point with independent-particle optics (12 atoms, 252 k-points, 126-point k-mesh for the optics, 189 bands, k·p interpolation between the k-points): 3.7 min on 4 vCPUs (Intel Xeon)."]}}